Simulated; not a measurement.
{"formula": "Nb5Si3", "space_group": "I4/mcm", "property": "relaxed structure and formation energy", "method": {"name": "r²SCAN", "program": "dft", "known_error": "On alloys and other crystals with few anions or none in our tests, it missed measured formation enthalpies by 0.05 eV per atom and volumes by 1.5% on average."}, "notes": ["A learned potential took the relaxation's first steps, and DFT finished it. No distortion of lower symmetry was looked for, except any that an order of spins or orbitals brings, so the crystal may be unstable against one.", "The hull is built from a list of measured and predicted phases of these elements, in the same method. Most of those were relaxed by a learned potential and then loosely by DFT, which in a few left the potential's cell as it was.", "In our tests the cohesive energies of 22 transition metals missed by 0.4 eV per atom on average, and a compound carries its elements' errors in proportion.", "The states at the Fermi level are averaged over about 0.1 eV.", "A label such as Nb1 counts that element's sites, in the structure's order.", "The formation energy is relative to bcc Nb and diamond Si.", "The relaxed crystal is itself among the listed phases, one from the Materials Project."], "structure": {"cell": {"a": 6.586, "c": 11.882}, "sites": [["Nb", "4c", 0, 0, 0], ["Nb", "16l", 0.1664, 0.6664, 0.1487], ["Si", "4a", 0, 0, 0.25], ["Si", "8h", 0.3713, 0.8713, 0]], "relaxed_in": "r²SCAN", "before_relaxation": {"source": "a measured one from the Crystallography Open Database", "space_group": "I4/mcm", "cell": {"a": 6.57, "c": 11.884}, "sites": [["Nb", "4c", 0, 0, 0], ["Nb", "16l", 0.166, 0.666, 0.15], ["Si", "4a", 0, 0, 0.25], ["Si", "8h", 0.375, 0.875, 0]]}}, "values": {"formation_energy_eV_per_atom": -0.738, "energy_above_hull_meV_per_atom": 0, "cohesive_energy_eV_per_atom": 6.51, "band_gap_eV": 0.0, "states_at_fermi_level_per_eV_per_atom": 0.37, "unenhanced_sommerfeld_coefficient_mJ_per_K2_per_mol_of_atoms": 0.88, "density_g_per_cm3": 7.07, "volume_Å3_per_atom": 16.1, "magnetic_order": "none", "dimensions_of_bonding": 3, "is_polar": false, "nearest_neighbours_Å": {"Si–Si": 2.4, "Nb–Si": 2.59}, "neighbours": {"Nb1": "6 Si (4 at 2.59 and 2 at 2.97 Å) and 8 Nb at 3.02 Å", "Nb2": "5 Si (1 at 2.60, 2 at 2.64 and 2 at 2.73 Å) and 11 Nb at 2.87 to 3.53 Å", "Si1": "10 Nb (8 at 2.73 and 2 at 2.97 Å)", "Si2": "1 Si at 2.40 Å and 8 Nb (2 at 2.59, 2 at 2.60 and 4 at 2.64 Å)"}, "lowest_mixture_of_other_formulas": [{"formula": "Nb3Si2", "space_group": "P4/mbm", "share_of_atoms": 0.625, "formation_energy_eV_per_atom": -0.704, "structure_is_from": "the Materials Project"}, {"formula": "Nb2Si", "space_group": "I4/mcm", "share_of_atoms": 0.375, "formation_energy_eV_per_atom": -0.631, "structure_is_by_analogy": true}], "energy_above_that_mixture_meV_per_atom": -61}, "measured": ["Measured at an unlisted temperature: a = 6.570 Å and c = 11.884 Å (Monatshefte für Chemie 86, 859, 1955; COD 1528784). The relaxed volume is 0.5% larger. In the measured cell, the relaxed fractional coordinates put every atom within 0.04 Å of its measured place.", "The measured enthalpy of formation is −0.669 ± 0.025 eV per atom, at 298 K, taken here to be of the form with space group I4/mcm (quoted by Papadimitriou, thesis, 2015).", "A measured enthalpy of formation is usually for about 298 K, and from the elements in their standard states. It includes zero-point motion and the heat that the compound and its elements take up from 0 K, which a calculated formation energy leaves out.", "Measured: band gap 0 eV (metallic, no gap).", "Measured: density 7.104 g/cm³ (α, Cr5B3 type, from lattice parameters).", "Measured: density 7.16 g/cm³.", "Measured: density 7.13 g/cm³ (α, X-ray).", "Measured: formation enthalpy -452.2 kJ/mol, or -0.5858 eV/atom.", "Measured: formation enthalpy -485.3 kJ/mol (298 K).", "Measured: volume 16.03 Å³/atom (diffraction).", "Measured: volume 15.91 Å³/atom (diffraction)."], "notes_on_the_results": {"notes": ["Learned potentials relaxed some other structures of this formula and put them higher, and DFT didn't calculate them, so one may still be lower. Of those with another symmetry than this one, the nearest is in space group P6_3/mcm, and is estimated to lie about 105 meV per atom higher.", "No lower state came from starting with parallel spins."]}, "run_times": {"relaxation_and_ground_state": ["r²SCAN single point, 4 runs (16 atoms): from 5 s (147 k-points, light settings) to 65 s (147 k-points, spin-polarised, light settings) on 4 vCPUs, summing to 2.0 min.", "r²SCAN single point (16 atoms, 432 k-points): 12 s on 16 vCPUs (Intel Xeon).", "r²SCAN relaxation (16 atoms, 144 k-points, 5 steps): 21 s on 16 vCPUs (AMD EPYC).", "r²SCAN single point with band energies (16 atoms, 200 k-points, bands at 90 k-points): 13 s on 16 vCPUs (Intel Xeon).", "Together these used 20 vCPU-minutes."]}}